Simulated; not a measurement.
{"formula": "HfCoAs2", "space_group": "P4/nmm", "property": "electric field gradients and quadrupole couplings", "method": {"name": "r²SCAN", "program": "dft", "known_error": "In our tests on 74 crystals, none a known magnet or with a U, 83 quadrupole couplings lay typically 10% from the measured ones, but small ones can be far off, and in four salts with nearly degenerate d orbitals Fe's Mössbauer splittings were mostly 1.6 to 3 times too large."}, "notes": ["The gradients are for atoms at rest. Vzz is the tensor's principal value of largest size. A coupling is the size of eQVzz/h, for the isotope's tabulated quadrupole moment Q (Stone, IAEA, INDC(NDS)-0833, 2021). A site's number counts its element's sites in the structure's order.", "Spin–orbit coupling is left out, which can move the gradients at and beside Hf. In our tests it moved some heavy elements' by next to nothing, and Bi's in Bi₂Se₃ by over half.", "The gradients are those of the magnetic state, whose order, uneven filling of the orbitals or slight distortion can give a site a gradient or an asymmetry that the structure's symmetry forbids. Where it makes a site's atoms differ, the largest is given. An NQR line leaves out the hyperfine field of that order, which would split it.", "The remaining notes are on the crystal's structure and ground state.", "r²SCAN puts the magnetic metals Cr, Fe and Co too low in energy beside many of their compounds, so one that has been made can seem unstable, most of all where that element is among its competing phases.", "r²SCAN can give a metal moments that are too large, or that the real one lacks, and can choose the wrong order."], "caution": "Some of these results are doubtful; see the notes after them.", "structure": {"origin_choice": 2, "cell": {"a": 3.841, "c": 8.647}, "sites": [["Hf", "2c", 0.25, 0.25, 0.2552], ["Co", "2a", 0.75, 0.25, 0], ["As", "2b", 0.75, 0.25, 0.5], ["As", "2c", 0.25, 0.25, 0.8452]], "relaxed_in": "r²SCAN", "starting_structure": "a calculated one from the Alexandria database"}, "values": {"sites": {"Hf": {"Vzz_1e21_V_per_m2": -10.5, "asymmetry": 0.0, "isotope": "177Hf", "quadrupole_coupling_size_MHz": 858, "highest_NQR_line_MHz": 184}, "Co": {"Vzz_1e21_V_per_m2": 0.56, "asymmetry": 0.0, "isotope": "59Co", "quadrupole_coupling_size_MHz": 5.7, "highest_NQR_line_MHz": 1.22}, "As1": {"Vzz_1e21_V_per_m2": -18.6, "asymmetry": 0.0, "Vzz_axis": "along c", "isotope": "75As", "quadrupole_coupling_size_MHz": 140, "highest_NQR_line_MHz": 69.8}, "As2": {"Vzz_1e21_V_per_m2": -1.25, "asymmetry": 0.0, "Vzz_axis": "along c", "isotope": "75As", "quadrupole_coupling_size_MHz": 9.38, "highest_NQR_line_MHz": 4.69}}}, "ground_state": {"method": "r²SCAN", "program": "dft", "energy_above_hull_meV_per_atom": 89, "magnetic_order": "ferromagnetic", "kind_of_order_is_decided_in_this_method": false}, "notes_on_the_results": {"notes": ["By Löwdin's projections, As1's p orbital along the axis of Vzz holds 1.34 electrons, and the two across it 1.05 each on average; As2's p orbital along the axis of Vzz holds 1.28 electrons, and the two across it 1.27 each on average. These counts move charge from anions to cations, so they compare only between sites with like neighbours, and to about 0.03 electron. In our tests such counts followed large changes of a gradient, but not always those of about 10%.", "At Hf and Co, a coarser mesh of k-points may change the gradient by up to a quarter, or by 0.04 × 10²¹ V/m² where it is small.", "The remaining notes are on the crystal's structure and ground state.", "The magnetic order is undecided, since the lowest states are too close to rank with confidence."]}, "run_times": {"this_property": ["r²SCAN single point with electric field gradients, 2 runs (8 atoms, spin-polarised): 33 s (1,440 k-points) and 54 s (3,072 k-points) on 16 vCPUs (AMD EPYC).", "r²SCAN single point (8 atoms, 648 k-points, spin-polarised): 80 s on 4 vCPUs (AMD EPYC).", "Together these used 29 vCPU-minutes."]}}